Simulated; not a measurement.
{"formula": "K2MgNpSe4", "space_group": "P2/m", "property": "magnetic ground state among collinear orders", "method": {"name": "r²SCAN+rVV10", "program": "dft", "known_error": "On compounds of Ce, Yb and the actinides in our tests, it told rightly whether a magnet has a net moment or is an antiferromagnet in 29 of 41, and gave moments to 30 of 43 that have no magnetic order."}, "notes": ["The moments are spins alone, and a site's is that within a sphere whose radius is about 0.4 of its atom's shortest bond.", "A label such as Se1 counts that element's sites, in the structure's order.", "The values with spin–orbit coupling rest on a further run, with no atom moved and the spins started along c. All the others leave it out. A small change in an actinide's spin doesn't show that the coupling matters little.", "A partly filled 5f shell has several states in r²SCAN, and a calculation can end in one that is up to 0.1 eV per atom above the lowest, with another gap and another ranking of the magnetic orders.", "The moments on neptunium are the spins alone, without the orbital moment, which opposes the spin and is usually as large or larger. The real moments on neptunium, and their order, may be quite different, or they may vanish.", "r²SCAN puts the filled 5f levels of neptunium too high and the empty ones too low, so the real gap may be much wider than r²SCAN's."], "caution": "Some of these results are doubtful; see the notes after them.", "values": {"magnetic_order": "antiferromagnetic", "kind_of_order_is_decided_in_this_method": true, "net_moment_μB_per_formula_unit": 0.0, "site_moments_μB": {"Np": [3.05, -3.05], "Se1": [0.05, -0.05], "Se2": [0.05, -0.05]}, "with_spin_orbit": {"sizes_of_spin_moments_μB": {"Np": 2.89}}, "without_it_on_the_same_k_points": {"sizes_of_spin_moments_μB": {"Np": 3.05}}, "list_of_orders": [{"order": "the ground state's order (spins opposed in none of the Np–Np pairs at 4.17 Å, all at 7.03 Å and all at 7.91 Å)", "energy_meV_per_magnetic_atom": -2.5}, {"order": "spins opposed in none of the Np–Np pairs at 4.17 Å, all at 7.03 Å and none at 7.91 Å", "energy_meV_per_magnetic_atom": -1.8}, {"order": "spins opposed in none of the Np–Np pairs at 4.17 Å, none at 7.03 Å and all at 7.91 Å", "energy_meV_per_magnetic_atom": -0.2}, {"order": "parallel spins", "energy_meV_per_magnetic_atom": 0}, {"order": "spins opposed in all of the Np–Np pairs at 4.17 Å, none at 7.03 Å and all at 7.91 Å", "energy_meV_per_magnetic_atom": 2.2}]}, "structure": {"cell": {"a": 7.03, "b": 4.167, "c": 7.911, "beta": 107.71}, "sites": [["K", "1a", 0, 0, 0], ["K", "1e", 0.5, 0.5, 0], ["Mg", "1f", 0, 0.5, 0.5], ["Np", "1g", 0.5, 0, 0.5], ["Se", "2m", 0.2316, 0, 0.6979], ["Se", "2n", 0.2615, 0.5, 0.2932]], "relaxed_in": "r²SCAN+rVV10", "starting_structure": "a calculated one from the Alexandria database"}, "ground_state": {"method": "r²SCAN+rVV10", "program": "dft", "energy_above_hull_meV_per_atom": 13}, "notes_on_the_results": {"notes": ["By their coarse meshes of k-points, the list's energies can be several meV off.", "Spins are parallel out to 4.17 Å, and opposed in all of the Np–Np pairs at 7.03 Å and in all at 7.91 Å. The spins form alternating (1 0 −1) layers, 6.0 Å apart.", "This is the lowest state found from eight collinear starts. The list's distances and energies, per Np, are from rougher runs with fewer k-points, on the structure relaxed from parallel spins. With the full k-points, and relaxed only where that promised a gain, this state lies 1.6 meV per Np below parallel spins. Relaxing this order promised next to no gain, so its structure is the one to which the parallel start relaxed. The list leaves out further states, from +2.2 up."]}}